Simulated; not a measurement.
{"fragment": "cyclo[C(CC)CHCHC(CO)CHCH]", "formula": "C9H4O", "face": "Ru(10-11)", "about": "Part of a network of reactions for the thermal atomic layer deposition of Ru on itself. The slab was cut from the crystal at rev-vdW-DF2's lattice (a = 2.711, c = 4.276 Å), and is 6.5 Å thick, with its lowest 50% of atoms held. In rev-vdW-DF2 its surface energy is 10% above that of the lowest face that was tried, (0001). In rev-vdW-DF2's tests of this slab with Cl, CO and an adatom, a finer k-mesh than the energies' moved an energy of adsorption by up to 0.02 eV (1.0%), a wider cell (where the site was the same) by 0.008 eV (0.4%), and more held layers by 0.09 eV (4.8%), where the percentages are of those energies' mean size.", "method": "Plane-wave PAW DFT. rev-vdW-DF2 made the structures and vibrations, from starts that learned potentials proposed, and r²SCAN+rVV10, optB88-vdW and RPBE are single points on those structures. optB88-vdW is close kin to rev-vdW-DF2, so their agreement shows little, and RPBE has no dispersion, so it binds large fragments too weakly. A star marks what is adsorbed. Each fragment is alone in its cell on a clean face, where a film that grows is crowded and rough. Energies are electronic, with no zero-point energy unless they say so. The slab is Ru96, with its lowest 48 atoms held, in a cell of 1.59 nm² by 22.5 Å, with a dipole correction. Its k-mesh is 2×2 shifted for structures and 2×2 shifted for energies, which are extrapolated from a Gaussian smearing of 0.2 eV. Each energy had a search for lower electronic states. rev-vdW-DF2's also tested for a magnet, and the other methods have spin only where it found one. Free molecules and solids were relaxed in rev-vdW-DF2 too, in cells and meshes of their own, and each method has one cutoff for them and the slab. Atoms count as bonded within 1.22 times the sum of their covalent radii plus 0.1 Å, and hollows of different stacking aren't told apart. Wavenumbers are with the slab held still, so by the reduced mass the stretch of a bond to one of its atoms is too low, by up to about half where that atom is much the lighter.", "search": "The learned potential PET-MAD relaxed 112 starts, which were made by docking it at random sites. It then tried 96 changes to the lowest. Another learned potential relaxed 144 more starts. DFT relaxed 4 of the proposed structures.", "known_errors": ["Against 9 binding energies of H, O and small molecules on Ru, Rh and Ir, derived from measurements, the mean absolute error was 0.33 eV (29% of the mean size) in rev-vdW-DF2, 0.49 (43%) in r²SCAN+rVV10, 0.33 (29%) in optB88-vdW and 0.29 (25%) in RPBE. In rev-vdW-DF2, all of them were too strong. RPBE's error is mostly that of NH₃ and two alkanes, which it binds too weakly or not at all. In rev-vdW-DF2, 7 differences between them of over 0.2 eV (0.61 on average) were 25% off, and 100% had the right sign. So rev-vdW-DF2 missed our pass mark (0.2 eV and 25%, with differences under 50% off and 85% right in sign). Trends between faces are barely tested. No measured case had a halogen, a precursor or a large ligand, or was on Mo or a compound.", "A random 75 early fragments were searched again, about three times as hard and from another seed. In rev-vdW-DF2 that found a state over 0.1 eV lower (3% of a mean formation energy) in 6 of them, by at most 0.8 eV. The larger ones among them had had about 50 to 65 starts on PET-MAD, where later ones have 112."], "first_starts_that_became_something_else_on_PET-MAD": {"cyclo[C(CC)CHCC(CO)CHCH]* + H*": 3, "cyclo[C(CC)CCHC(CO)CHCH]* + H*": 3, "cyclo[C(C)CHCHC(CC)CHCH]* + O*": 2, "[O][C]1[C][C][C]2[CH][CH][C]1[CH][CH]2*": 2, "others": 3}, "formation_energy_eV": {"reaction": "9 CH4(g) + H2O(g) → cyclo[C(CC)CHCHC(CO)CHCH]* + 17 H2(g)", "rev-vdW-DF2": 7.76, "r²SCAN+rVV10": 8.77, "optB88-vdW": 8.05, "RPBE": 11.5, "range": "3.74 eV, 41% of their mean size (1.01 eV without RPBE)", "signs": "agree"}, "in_rev-vdW-DF2": {"bonded": "C to 4 Ru; C to 2 Ru (×2); C to 1 Ru (×6); O to 2 Ru", "bonds_to_the_slab_Å": {"C1–Ru(s)": [2.04, 2.1, 2.28, 2.32], "C2–Ru(s)": [2.06, 2.16], "C3–Ru(s)": [2.14], "C4–Ru(s)": [2.23], "C6–Ru(s)": [2.32], "C8–Ru(s)": [2.25], "C9–Ru(s)": [2.03, 2.2], "O10–Ru(s)": [2.13, 2.14], "C11–Ru(s)": [2.16], "C13–Ru(s)": [2.25]}, "own_bonds_Å": {"C1–C2": 1.4, "C2–C3": 1.45, "C3–C4": 1.45, "C4–C6": 1.45, "C6–C8": 1.44, "C8–C9": 1.46, "C9–O10": 1.36, "C8–C11": 1.47, "C3–C13": 1.46, "C11–C13": 1.42}, "bader_charge_e": -1.69, "bader_charges_e": {"C1": -0.49, "C2": -0.27, "C3": -0.05, "C4": -0.1, "C6": -0.1, "C8": -0.05, "C9": 0.29, "O10": -1.01, "C11": -0.1, "C13": -0.09}, "work_function_eV": {"clean": 5.2, "with_it": 4.77}, "d_band_centre_of_the_bonded_atoms_when_clean_eV": -1.38, "largest_move_of_a_slab_atom_Å": 0.19, "wavenumbers_cm-1": "167 206 232 299 309 324 358 370 380 424 438 470 495 505 550 574 586 615 634 750 758 786 808 824 839 939 1004 1024 1082 1091 1213 1219 1262 1312 1326 1366 1381 1418 3063 3068 3075 3078", "poses_and_their_eV_above_it_on_the_structures_mesh": [["C to 4 Ru; C to 2 Ru (×2); C to 1 Ru (×6); O to 2 Ru", 0.0], ["C to 4 Ru; C to 2 Ru (×2); C to 1 Ru (×6); O to 2 Ru", 0.13], ["C to 4 Ru; C to 2 Ru (×2); C to 1 Ru (×6); O to 2 Ru", 0.32], ["C to 4 Ru; C to 2 Ru (×2); C to 1 Ru (×5); O to 2 Ru", 0.41]], "structure_Å": "C1 0.00 0.00 0.96; C2 0.91 0.91 1.52; C3 0.64 2.23 2.05; C4 -0.77 2.57 2.16; H5 -1.48 1.82 2.53; C6 -1.19 3.96 2.08; H7 -2.21 4.23 2.35; C8 -0.18 4.97 1.94; C9 -0.49 6.23 1.26; O10 -1.62 6.94 1.51; C11 1.23 4.64 2.16; H12 1.87 5.42 2.57; C13 1.65 3.28 2.15; H14 2.64 3.00 2.53; Ru(s) 1.96 0.43 -0.20; Ru(s) 0.18 -1.66 -0.22; Ru(s) -1.89 -0.03 0.05; Ru(s) -0.17 2.09 0.07; Ru(s) -0.94 4.58 -0.14; Ru(s) 0.76 6.75 -0.25; Ru(s) -3.05 6.27 0.07; Ru(s) -1.24 8.46 0.06; Ru(s) 1.77 4.22 0.11"}, "run_times": ["a search for a fragment's poses with the learned potential PET-MAD (110 atoms): 679 s on 16 vCPUs (Intel Xeon).", "relaxations with a learned potential, and not DFT (110 atoms): 25 s on one shared H100.", "rev-vdW-DF2 relaxation of a slab, 5 runs (96 to 110 atoms): 107 to 209 s each on 16 vCPUs (AMD EPYC, Intel Xeon).", "rev-vdW-DF2 single point on a slab, with a search for lower electronic states, 3 runs (96 to 110 atoms): 80 to 923 s each on 16 vCPUs (AMD EPYC, Intel Xeon).", "r²SCAN+rVV10 single point on a slab, with a search for lower electronic states, 2 runs (96 to 110 atoms): 250 to 357 s each on 16 vCPUs (AMD EPYC, Intel Xeon).", "optB88-vdW single point on a slab, with a search for lower electronic states, 2 runs (96 to 110 atoms): 49 to 115 s each on 16 vCPUs (AMD EPYC, Intel Xeon).", "RPBE single point on a slab, with a search for lower electronic states, 2 runs (96 to 110 atoms): 49 to 50 s each on 16 vCPUs (AMD EPYC).", "rev-vdW-DF2 force constants of an adsorbate by finite differences in the DFT code, 3 runs (110 atoms): 1,167 to 1,442 s each on 16 vCPUs (AMD EPYC, Intel Xeon)."]}